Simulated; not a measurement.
{"formula": "BaWO3(SeO3)", "space_group": "P2_1/c", "property": "band gap under pressure", "method": {"name": "r²SCAN, from cells of slightly less and more volume with the shape and atoms relaxed, at 0 K", "program": "dft", "known_error": "In our tests of r²SCAN on nine mostly stiff crystals without moments, the gap's dE/d ln V was on average 1.0 eV from the measured one and its dE/dP 7 meV per GPa, though a soft crystal's error per GPa can be many times that."}, "notes": ["The slopes leave out spin–orbit coupling, which can change them.", "The remaining notes are on the crystal's structure and ground state.", "In a wide-gap oxide of Ti, V, Nb, Ta, Mo or W, the gap in r²SCAN is typically 0 to 15% below the measured edge of absorption, by our tests."], "caution": "Some of these results are doubtful; see the notes after them.", "values": {"gap_slope_with_pressure_meV_per_GPa": -16.5, "gap_slope_with_log_volume_eV": 0.95, "least_direct_gap_slope_with_log_volume_eV": -0.08, "hydrostatic_bulk_modulus_GPa": 57.6}, "structure": {"cell": {"a": 6.302, "b": 10.174, "c": 8.399, "beta": 94.8}, "sites": [["Ba", "4e", 0.2462, 0.1908, 0.0115], ["W", "4e", 0.2671, 0.5806, 0.2309], ["Se", "4e", 0.2096, 0.601, 0.8228], ["O", "4e", 0.0615, 0.0207, 0.2285], ["O", "4e", 0.0851, 0.7375, 0.7388], ["O", "4e", 0.1077, 0.6138, 0.0034], ["O", "4e", 0.3089, 0.089, 0.6976], ["O", "4e", 0.3137, 0.5889, 0.4423], ["O", "4e", 0.4939, 0.153, 0.3251]], "relaxed_in": "r²SCAN", "starting_structure": "a guess, made by putting other elements into another crystal's structure, and relaxing or resizing it with learned potentials"}, "ground_state": {"method": "r²SCAN", "program": "dft", "energy_above_hull_meV_per_atom": 0, "band_gap_eV": 3.99, "band_gap_with_spin_orbit_eV": 3.95, "magnetic_order": "none"}, "notes_on_the_results": {"notes": ["With 2% less and more volume (steps of 0.02 in ln V), and the shape and atoms relaxed, the pressure changes by +1.22 and −1.08 GPa, which is a bulk modulus of 57.6 GPa. Each 1% of volume changes a by 0.38%, b by 0.15% and c by 0.48%, and the angles too.", "The r²SCAN gap changes by −20 meV when squeezed and by +18 meV when stretched, so dE/d ln V is 0.95 eV and dE/dP is −16.5 meV per GPa.", "The least direct gap changes by +2 meV when squeezed and by −1 meV when stretched, so its dE/d ln V is −0.08 eV and its dE/dP is 1.3 meV per GPa.", "A slope of under 1 eV in the volume is within the method's error, so even its sign is unsure."]}, "run_times": {"this_property": ["r²SCAN relaxation in a fixed cell, 7 runs (36 atoms, 72 k-points): from 26 s (4 steps) to 2.4 min (7 steps) on 16 vCPUs, summing to 8.3 min.", "r²SCAN single point with band energies, 3 runs (36 atoms, bands at 73 k-points): from 35 s (24 k-points) to 41 s (20 k-points) on 16 vCPUs (Intel Xeon), summing to 1.9 min.", "Together these used 2.7 vCPU-hours."]}}